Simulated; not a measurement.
{"formula": "MnSeO3", "space_group": "P2_1/c", "property": "band gap", "method": {"name": "HSE06, without phonons or spin–orbit coupling", "program": "dft", "known_error": "We have no test on such salts of divalent manganese, and in our tests on ten ionic halides without moments, to which it gave 4 to 6 eV, HSE06 was 1.1 to 2.6 eV narrower than the measured band gap."}, "notes": ["Excitations within a partly filled d shell can absorb light far below this gap.", "Coordinates of k are in the reciprocal axes of the conventional cell.", "The remaining notes are on the crystal's structure and ground state.", "A real form can lie above another if it is made at high pressure or temperature. DFT can also misrank two forms, as r²SCAN puts rutile above anatase, and hcp Co above bcc.", "r²SCAN+U can choose the wrong magnetic order, or give one to a crystal that really has none."], "caution": "The crystal's structure or ground state is in some doubt; see the notes after the results.", "values": {"band_gap_eV": 4.75, "gap_type": "indirect", "valence_top_at": "Γ", "conduction_bottom_at": "zone-boundary point k = (0.5, 0, 0)", "least_direct_gap_eV": 4.83, "least_direct_gap_at": "zone-boundary point k = (0.5, 0, 0)", "sizes_of_the_largest_moments_within_atomic_spheres_μB": {"Mn": 4.21}}, "measured": ["Measured on SeMnO3 (perovskite, Pnma): ordered moment 4.64 μB (for Mn, 2.6 K, neutron powder diffraction).", "Measured on MnSeO3 (Pnma): ordered moment 4.64 μB (for Mn, 2.6 K, neutron powder diffraction)."], "structure": {"cell": {"a": 5.269, "b": 8.353, "c": 13.798, "beta": 98.89}, "sites": [["Mn", "4e", 0.0298, 0.2343, 0.2508], ["Mn", "4e", 0.4193, 0.0767, 0.6021], ["Se", "4e", 0.1331, 0.7177, 0.5034], ["Se", "4e", 0.4854, 0.5376, 0.3144], ["O", "4e", 0.0136, 0.2403, 0.8986], ["O", "4e", 0.1157, 0.2474, 0.091], ["O", "4e", 0.2291, 0.0446, 0.7406], ["O", "4e", 0.3087, 0.6082, 0.0016], ["O", "4e", 0.3302, 0.0633, 0.2756], ["O", "4e", 0.3567, 0.7244, 0.322]], "relaxed_in": "r²SCAN+U (U = 1.7 eV on Mn)", "starting_structure": "a measured one from the Crystallography Open Database"}, "ground_state": {"method": "r²SCAN+U", "program": "dft", "energy_above_hull_meV_per_atom": 6, "band_gap_eV": 3.75, "magnetic_order": "antiferromagnetic"}, "notes_on_the_results": {"notes": ["The remaining notes are on the crystal's structure and ground state.", "The crystal lies 6 meV per atom above another structure of this formula, a measured one (COD 7008301) in space group P2_1/c too but with its atoms arranged differently."]}, "run_times": {"this_property": ["HSE06 single point with band energies (40 atoms, 18 k-points, bands at 6 k-points, spin-polarised): 2.8 min on 32 vCPUs (AMD EPYC)."]}}